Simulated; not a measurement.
{"formula": "Na2PtF6", "space_group": "P4_2/mnm", "property": "relaxed structure and formation energy", "method": {"name": "r²SCAN", "program": "our DFT code", "known_error": "On oxides and halides in our tests, it missed measured formation enthalpies by 0.07 eV per atom and volumes by 1% on average. Its competing phases and elements may have used any of our builds. Put on one zero, their energies agreed within 0.13 meV per atom in nine of ten, but about one magnetic run in fifty ended in another state."}, "notes": ["A learned potential took the relaxation's first steps, and DFT finished it. No distortion of lower symmetry was looked for, except any that an order of spins or orbitals brings, so the crystal may be unstable against one.", "The values with spin–orbit coupling rest on a further run, with no atom moved. All the others leave it out. In our tests on six compounds, our DFT code and VASP differed by 0.01 eV per atom on average in the coupling's effect on the formation energy.", "The hull is built from a list of measured and predicted phases of these elements, in the same method. Most of those were relaxed by a learned potential and then loosely by DFT, which in a few left the potential's cell as it was.", "In our tests the cohesive energies of 22 transition metals missed by 0.4 eV per atom on average, and a compound carries its elements' errors in proportion.", "A label such as F1 counts that element's sites, in the structure's order.", "The formation energy is relative to bcc Na, fcc Pt and F₂ molecules.", "In our tests on compounds of Rh, Ir, Pd, Pt or Au with oxygen or a halogen, the gap in r²SCAN was typically 30 to 50% narrower than HSE06's, which may itself be too wide.", "With spin–orbit coupling a gap in r²SCAN is usually too narrow, so it needn't be nearer the real one than the gap without."], "structure": {"cell": {"a": 4.991, "c": 10.036}, "sites": [["Na", "4e", 0, 0, 0.3358], ["Pt", "2a", 0, 0, 0], ["F", "4f", 0.2756, 0.2756, 0], ["F", "8j", 0.3168, 0.3168, 0.3551]], "relaxed_in": "r²SCAN", "before_relaxation": {"source": "a calculated one from the Alexandria database", "space_group": "P4_2/mnm", "cell": {"a": 5.095, "c": 10.217}, "sites": [["Na", "4e", 0, 0, 0.3358], ["Pt", "2a", 0, 0, 0], ["F", "4f", 0.2739, 0.2739, 0], ["F", "8j", 0.3175, 0.3175, 0.3554]]}}, "values": {"formation_energy_eV_per_atom": -2.304, "energy_above_hull_meV_per_atom": 0, "cohesive_energy_eV_per_atom": 3.76, "band_gap_eV": 3.22, "gap_is_direct": true, "least_direct_gap_eV": 3.22, "density_g_per_cm3": 4.72, "volume_Å3_per_atom": 13.89, "magnetic_order": "none", "formation_energy_with_spin_orbit_eV_per_atom": -2.321, "band_gap_with_spin_orbit_eV": 3.03, "least_direct_gap_with_spin_orbit_eV": 3.03, "dimensions_of_bonding": 3, "is_polar": false, "nearest_neighbours_Å": {"Pt–F": 1.95, "Na–F": 2.24}, "neighbours": {"Na": "6 F (2 at 2.24, 2 at 2.29 and 2 at 2.31 Å) [NaF₆ octahedron, angles 68 to 102°]", "Pt": "6 F at 1.95 Å [PtF₆ octahedron, angles 83 to 97°]", "F1": "1 Pt at 1.95 Å and 2 Na at 2.29 Å", "F2": "1 Pt at 1.95 Å and 2 Na at 2.24 and 2.31 Å"}, "shortest_distances_of_other_pairs_Å": {"Na–Na": 3.3, "Na–Pt": 3.37}, "lowest_mixture_of_other_formulas": [{"formula": "Na3PtF6", "space_group": "P2_1/c", "share_of_atoms": 0.556, "formation_energy_eV_per_atom": -2.361, "structure_is_by_analogy": true}, {"formula": "NaPtF6", "space_group": "R-3", "share_of_atoms": 0.444, "formation_energy_eV_per_atom": -1.869, "structure_is_by_analogy": true}], "energy_above_that_mixture_meV_per_atom": -162}, "notes_on_the_results": {"notes": ["Through its 6 F, Na shares edges with 1 Na and 1 Pt, and corners with 4 Na (Na–F–Na 119°) and 4 Pt. Through its 6 F, Pt shares edges with 2 Na, and corners with 8 Na.", "Another structure of this formula, one from the Materials Project in space group P321, lies 2 meV per atom below the crystal, which counts as a tie, and its volume is about 2% larger.", "The relaxed crystal is itself among the listed phases, one built by analogy.", "No moments survive from a start with parallel spins.", "The band gap is direct, at M."]}, "run_times": {"relaxation_and_ground_state": ["The learned potential PET-MAD, first guess at the structure, which DFT may not use (18 atoms): 22 s on 4 vCPUs (AMD EPYC).", "Our DFT code, r²SCAN single point, 3 runs (18 atoms): from 14 s (32 k-points) to 28 s (144 k-points) on 4 vCPUs (Intel Xeon), summing to 61 s.", "Our DFT code, r²SCAN relaxation (18 atoms, 75 k-points, 5 steps): 11 s on 16 vCPUs (Intel Xeon).", "Our DFT code, r²SCAN single point with band energies (18 atoms, 75 k-points, bands at 46 k-points): 11 s on 16 vCPUs (Intel Xeon).", "Our DFT code, r²SCAN single point with band energies (18 atoms, 75 k-points, bands at 14 k-points): 22 s on 4 vCPUs (Intel Xeon).", "Our DFT code, r²SCAN+SOC single point with band energies, 2 runs (18 atoms, 32 k-points): 14 s (bands at 10 k-points) and 15 s (with a search for the band edges over many further k-points) on 16 vCPUs (Intel Xeon).", "Together these used 21 vCPU-minutes."]}}